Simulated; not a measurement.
{"formula": "Ti2FePdSb2", "space_group": "I-42d", "property": "a calculation that gave no result", "of": {"calculation": "a core-hole calculation", "settings": {"element": "Sb", "functional": "hse06"}}, "method": {"name": "a core-hole calculation in HSE06, for the crystal as relaxed in r²SCAN", "program": "dft"}, "notes": ["The remaining notes are on the crystal's structure and ground state.", "r²SCAN's large moments can open a gap in a chalcogenide or pnictide of Fe, Co or Ni that is really a metal, as FeSe is, though a real gap may also be over twice as wide.", "r²SCAN can choose the wrong magnetic order, or give one to a crystal that really has none."], "structure": {"cell": {"a": 6.061, "c": 11.979}, "sites": [["Ti", "8d", 0.2342, 0.25, 0.125], ["Fe", "4a", 0, 0, 0], ["Pd", "4b", 0, 0, 0.5], ["Sb", "8d", 0.7635, 0.25, 0.125]], "relaxed_in": "r²SCAN", "starting_structure": "a calculated one from the Open Quantum Materials Database"}, "ground_state": {"method": "r²SCAN", "program": "dft", "energy_above_hull_meV_per_atom": 0, "magnetic_order": "ferrimagnetic"}, "notes_on_the_results": {"notes": ["The supercell needed more memory than a run is given here."]}, "run_times": {"this_calculation": ["HSE06 single point (12 atoms, 32 k-points, spin-polarised): 43 s on 16 vCPUs (AMD EPYC).", "HSE06 ΔSCF core-level binding energy from a ground state and a core-hole run, out of memory (48 atoms, 36 k-points, spin-polarised): 31 s on 32 vCPUs (AMD EPYC).", "Together these used 28 vCPU-minutes."]}}